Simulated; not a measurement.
{"formula": "La3Ni6Zn2", "space_group": "Im-3m", "property": "electric field gradients and quadrupole couplings", "method": {"name": "r²SCAN", "program": "our DFT code", "known_error": "In our tests on 74 crystals, 83 quadrupole couplings of various elements lay typically 10% from the measured ones, and within 25% four times in five, though small ones can be far off."}, "notes": ["The gradients are for atoms at rest. Vzz is the tensor's principal value of largest size. A coupling is the size of eQVzz/h, for the isotope's tabulated quadrupole moment Q (Stone, IAEA, INDC(NDS)-0833, 2021).", "The gradient at Ni is less sure than the known error says. In our repeats of gradients over 0.3 × 10²¹ V/m² that passed our other checks, our DFT code's and VASP's sizes differed by over a quarter at 17 of 48 sites of Ni and 12 of 44 of Ir, against 4% of all others."], "caution": "Some of these results are doubtful; see the notes after them.", "structure": {"cell": {"a": 9.085}, "sites": [["La", "12e", 0.298, 0, 0], ["Ni", "24h", 0, 0.3365, 0.3365], ["Zn", "8c", 0.25, 0.25, 0.25]], "relaxed_in": "r²SCAN", "starting_structure": "a calculated one from the Alexandria database"}, "values": {"sites": {"La": {"Vzz_1e21_V_per_m2": 14.2, "asymmetry": 0.0, "Vzz_axis": "along ⟨100⟩", "isotope": "139La", "quadrupole_coupling_size_MHz": 70.6, "highest_NQR_line_MHz": 15.1}, "Ni": {"Vzz_1e21_V_per_m2": 4.44, "asymmetry": 0.77, "isotope": "61Ni", "quadrupole_coupling_size_MHz": 17.4, "highest_NQR_line_MHz": 9.52}, "Zn": {"Vzz_1e21_V_per_m2": 9.42, "asymmetry": 0.0, "isotope": "67Zn", "quadrupole_coupling_size_MHz": 27.8, "highest_NQR_line_MHz": 8.34}}}, "ground_state": {"method": "r²SCAN", "program": "our DFT code", "energy_above_hull_meV_per_atom": 26, "magnetic_order": "none"}, "notes_on_the_results": {"notes": ["Among the atoms of La, Vzz lies along 3 different directions.", "At Ni and Zn, a coarser mesh of k-points may change the gradient by up to a quarter, or by 0.04 × 10²¹ V/m² where it is small."]}, "run_times": {"this_property": ["Our DFT code, r²SCAN single point with electric field gradients, 2 runs (22 atoms): 15 s (7×7×7 k-mesh) and 36 s (8×8×8 k-mesh) on 16 vCPUs."]}}